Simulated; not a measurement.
{"formula": "UO2(SO4)", "space_group": "P2_1/c", "property": "effective masses", "method": {"name": "r²SCAN without spin–orbit coupling or phonons, as the bare bands' conductivity masses, averaged over each edge's carriers at 300 K", "program": "The DFT code and BoltzTraP2 26.3.1"}, "notes": ["A carrier's mass is the harmonic mean over directions.", "The distance to the next band is the least at one k-point, among the states within 0.1 eV of the edge.", "Values are capped at 50 mₑ. A heavier mass is only rough, and the interpolation's noise can make it far too light.", "In reality an actinide's 5f bands are much changed by spin–orbit coupling and by correlation, which are left out, so the figures for any edge that is made of them are only a rough guide.", "Coordinates of k are in the reciprocal axes of the conventional cell.", "The remaining notes are on the crystal's structure and ground state.", "Where empty 5f levels set the gap, that in r²SCAN can be far narrower than a hybrid functional's, and we haven't tested it against measurement.", "With spin–orbit coupling a gap in r²SCAN is usually too narrow, so it needn't be nearer the real one than the gap without."], "caution": "Some of these results are doubtful; see the notes after them.", "structure": {"cell": {"a": 6.776, "b": 5.829, "c": 12.9, "beta": 102.8}, "sites": [["U", "4e", 0.1818, 0.2562, 0.3377], ["S", "4e", 0.2823, 0.5423, 0.6038], ["O", "4e", 0.0981, 0.5252, 0.2719], ["O", "4e", 0.1116, 0.705, 0.5938], ["O", "4e", 0.2522, 0.509, 0.8993], ["O", "4e", 0.257, 0.1488, 0.1748], ["O", "4e", 0.2872, 0.0505, 0.9985], ["O", "4e", 0.4724, 0.6637, 0.6475]], "relaxed_in": "r²SCAN", "starting_structure": "a calculated one from the Materials Project"}, "values": {"electron_mass_mₑ": "over 50", "electron_masses_by_direction_mₑ": {"along b": "over 50", "at 8° from the normal to the bc plane": "over 50", "at 8° from c": "over 50"}, "electron_density_of_states_mass_mₑ": 45, "effective_density_of_conduction_states_at_300_K_per_cm3": 7.7e+21, "conduction_bottom_at": "Γ", "distance_to_the_next_conduction_band_eV": 0.0, "hole_mass_mₑ": 6.8, "hole_masses_by_direction_mₑ": {"at 13° from the normal to the ab plane": 5.2, "along b": 6.6, "at 13° from a": 10}, "hole_density_of_states_mass_mₑ": 7.7, "effective_density_of_valence_states_at_300_K_per_cm3": 5.3e+20, "valence_top_at": "zone-boundary point k = (0.5, 0, 0)", "distance_to_the_next_valence_band_eV": 0.0}, "ground_state": {"method": "r²SCAN", "program": "dft", "energy_above_hull_meV_per_atom": 0, "magnetic_order": "none"}, "notes_on_the_results": {"notes": ["The conduction band comes within 0.02 eV of its bottom at the zone-boundary point k = (0.5, 0, 0) too.", "Electrons, whose edge lies at Γ: 94 mₑ along b, 130 at 8° from the normal to the bc plane and 150 at 8° from c, with a harmonic mean of 120. Their band comes within 0.02 eV of that edge at the zone-boundary point k = (0.5, 0, 0), where the gap counts as direct. Their density-of-states mass, with all bands and valleys, is 45.3 mₑ. Three bands meet at the edge.", "HSE06 puts the valence top at Γ, so the holes' masses may differ from these."], "on_the_method": {"known_error": "We have no test on bands as narrow as its electrons' and holes', whose masses depend strongly on the functional, and whose real carriers often hop as small polarons."}}, "run_times": {"this_property": ["r²SCAN single point with band energies, 5 runs (32 atoms, 24 k-points): from 27 s (bands at 40 k-points) to 98 s (bands at 320 k-points) on 16 vCPUs (AMD EPYC), summing to 5.7 min.", "r²SCAN single point with band energies (32 atoms, 24 k-points, bands at 1 k-point): 43 s on 4 vCPUs (AMD EPYC).", "BoltzTraP2, band interpolation and Boltzmann transport (32 atoms, 25 bands, 404 irreducible k-points): 9 s on 4 vCPUs (Intel Xeon).", "Together these used 95 vCPU-minutes."]}}